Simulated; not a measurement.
{"molecule": "Ti(NH2)2(NMe2)2", "what": "How diamidobis(dimethylamido)titanium ionises, takes up an electron and breaks into ions, in the gas", "formula": "C4H16N4Ti", "ligands": {"NH2": "amido", "NMe2": "dimethylamido"}, "about": "Each species is calculated as one molecule in vacuum, in its lowest form found. Molecules are chosen to fill series, and some have never been made.", "series": ["The ions of M(NH2)2(NMe2)2, in the gas", "The ions of Ti(NMe2)2X2, in the gas", "The ions of Ti(NH2)ₙ(NMe2)2, in the gas", "The ions of Ti(NH2)₄₋ₙ(NMe2)ₙ, in the gas", "The ions of Ti(NH2)2(NMe2)ₙ, in the gas", "Ions by the loss of NH2 from M(NH2)2(NMe2)2, in the gas", "Ions by the loss of X from Ti(NMe2)2X2, in the gas", "Ions by the loss of NH2 from Ti(NH2)₄₋ₙ(NMe2)ₙ, in the gas", "Ions by the loss of NH2 from Ti(NH2)2(NMe2)ₙ, in the gas", "Ions by the loss of NMe2 from M(NH2)2(NMe2)2, in the gas", "Ions by the loss of NMe2 from Ti(NMe2)2X2, in the gas", "Ions by the loss of NMe2 from Ti(NH2)ₙ(NMe2)2, in the gas", "Ions by the loss of NMe2 from Ti(NH2)₄₋ₙ(NMe2)ₙ, in the gas"], "method": {"program": "PySCF 2.15.1, with density fitting. Our own code converges most of its orbitals, by direct minimisation, moves the atoms, and does some of its sums in a faster order.", "structures": "Relaxed in ωB97X-D3(BJ) and def2-TZVP (def2-SVP on C and H past 12 atoms), with core potentials beyond Kr, and with diffuse s and p functions for an anion. Differences of its forces gave the harmonic vibrations. Hirshfeld's charges and spins rest on spherical, spin-restricted Hartree–Fock atoms in their ground configurations, with fractional fillings.", "search": "A neutral's shapes, conformers and spins were searched with the learned potential OrbMol-v2, and then with DFT. Each ion was relaxed in its likely spins, first in def2-SVP, from the neutral's structure, from forms that the potential proposed and, with up to 8 atoms, from stretched and bent ones. NMe2⁺ also started with a hydrogen moved on to the radical's N, O or S. An ion is given in the lowest form that any start reached, even if its bonds changed. Other isomers weren't searched for, and may lie lower.", "energies": "Differences of single points on those structures, with all electrons and scalar relativity (X2C), in x2c-TZVPPall with diffuse s, p and d functions (on H, x2c-TZVPall with a diffuse s). Each electronic state is the lowest found in ωB97X-D3(BJ), and the other methods start from it. Open shells are unrestricted, and so is a singlet where that was found to lower it. The main method is ωB97M-V, whose VV10 term is added after convergence, and B2GP-PLYP is a double hybrid. Each species has the spin that is lowest in ωB97M-V, unless all three other functionals put another lower. PBE0, and r²SCAN more so, tend to spread a hole or an extra electron too widely, which makes such ions too stable. An anion counts only if it holds its electron, in ωB97M-V and at its own structure, since the energy of one that doesn't depends on the basis.", "shared_terms": "Every method's value includes the same spin–orbit shift, from two-component X2C with Boettger's screening, in a split-valence basis, with 30% exact and 70% non-collinear Slater exchange, whose spin part is scaled where a transition metal's spin would otherwise change. In tests that scaling itself lowered a state by up to 0.14 eV (2% of an ionisation energy), and which states had it isn't recorded. The shift can also miss much of a degenerate level's lowering, which matters most in small radicals of heavy metals. Adiabatic values and thresholds are for 0 K, with the same unscaled zero-point energies. Vertical ones have none. An affinity is positive where the anion lies below the neutral.", "neutrals_whose_search_was_refined_in_PBE0-D3(BJ)_in_dft": ["Ti(NH2)2(NMe2)2", "Ti(NH2)(NMe2)2", "NH2", "Ti(NH2)2(NMe2)", "NMe2"]}, "checks_against_measurements": ["On 24 measured vertical ionisation energies of transition metals' compounds (d⁰ and d¹⁰ halides and oxides, metallocenes and two carbonyls), ωB97M-V is off by a mean of 0.22 eV (2.3%), which passes the limit of 5% that was set beforehand, as do its trends. It had no case like this one, so this counts as unchecked.", "On 23 measured adiabatic ionisation energies of transition metals' compounds (small oxides, carbonyls, Cp compounds and three monofluorides), ωB97M-V is off by a mean of 0.22 eV (2.9%), which passes the limit of 5% that was set beforehand, as do its trends. It had no case like this one, so this counts as unchecked.", "On 36 measured adiabatic electron affinities of transition metals' compounds (mostly oxides and carbonyls, with only two halides), ωB97M-V is off by a mean of 0.20 eV (9.8%), which passes the limit of 12% that was set beforehand, as do its trends. It had no case like this one, so this counts as unchecked.", "On 14 measured vertical detachment energies (two thirds of them of metal halides' closed-shell anions), ωB97M-V is off by a mean of 0.13 eV (2.7%), but that is too few to judge. It gave no value for 1 more. Its mean signed error is -2.0%, and its largest is 0.22 eV. Its differences between related molecules are 17% off, and 5 of the 5 that are clearly not zero have the right sign. The other methods' mean errors are PBE0-D3(BJ) 11.1% on 14, r²SCAN-D4 15.0% on 14, B2GP-PLYP-D3(BJ) 5.4% on 14, CCSD(T) 1.2% on 14.", "On 16 measured thresholds of dissociative ionisation (of halomethanes, three hydrides and three carbonyls), ωB97M-V is off by a mean of 0.25 eV (2.1%), which passes the limit of 3% that was set beforehand, as do its trends. It had no case like this one, so this counts as unchecked.", "Vertical affinities and the other thresholds have no check of their own."], "check_of_the_search": "120 of these molecules, of up to 25 atoms, were drawn at random and calculated again from other starts, with twice the search. Of 63 main-group ones, 59 kept their ionisation energies and adiabatic affinity within 0.05 eV (about 0.5% of an ionisation energy), and in 1 a value changed by over 0.2 eV or only one search found the ion. Of 57 with a transition metal, 54 kept their ionisation energies and adiabatic affinity within 0.05 eV (about 0.5% of an ionisation energy), and in none a value changed by over 0.2 eV or only one search found the ion.", "check_in_a_second_code": "Psi4 1.11 repeated ωB97M-V's single points for 56 small molecules drawn at random, from its own first guess and with no search for the electronic state. Of 99 adiabatic ionisation energies and affinities, 88 agree within 0.02 eV (about 0.2% of an ionisation energy, or 1% of an affinity), and 9 differ by over 0.1 eV. In 8 of those Psi4's total energies are the higher, as they would be if it stopped in a higher state. The median difference is 0.3 meV. ", "doubts": ["For 53 smaller compounds of Ti(IV), ωB97M-V's adiabatic affinities were a median 0.24 eV (14%) above CCSD(T)'s, its covalent bond energies 0.31 eV (8%) below, and its thresholds of attachment 0.37 eV (15%) below. The double hybrid's medians were within about 0.1 eV.", "Some of these results are doubtful; see the notes after them."], "ionisation": {"vertical_ionisation_energy": {"eV": {"ωB97M-V": 7.81, "PBE0-D3(BJ)": 7.53, "r²SCAN-D4": 7.29, "B2GP-PLYP-D3(BJ)": 7.77}, "agreement": "They agree on its sign, and span 0.52 eV (7% of ωB97M-V's).", "of_which_eV": {"spin–orbit": 0.0}}, "adiabatic_ionisation_energy": {"eV": {"ωB97M-V": 6.99, "PBE0-D3(BJ)": 6.79, "r²SCAN-D4": 6.68, "B2GP-PLYP-D3(BJ)": 6.94}, "agreement": "They agree on its sign, and span 0.31 eV (4% of ωB97M-V's).", "of_which_eV": {"zero-point": -0.02, "spin–orbit": 0.0}}, "the_ion's_relaxation_from_the_neutral's_structure_in_ωB97M-V_eV": -0.81, "the_orbital_that_is_emptied_in_ωB97M-V": {"percent_on": {"N 2p": 70, "H 1s": 17, "Ti 3d": 9}, "rms_radius_Å": 1.7, "without_that_electron_it_is_a": "doublet"}}, "attachment": {"adiabatic_electron_affinity": {"eV": {"ωB97M-V": 0.43, "PBE0-D3(BJ)": 0.25, "r²SCAN-D4": 0.0, "B2GP-PLYP-D3(BJ)": 0.09}, "agreement": "They leave its sign open, as one is within 0.05 eV of zero, and span 0.43 eV (100% of ωB97M-V's).", "of_which_eV": {"zero-point": 0.13, "spin–orbit": 0.0}}, "anion's_vertical_detachment_energy": {"eV": {"ωB97M-V": 0.99, "PBE0-D3(BJ)": 0.8, "r²SCAN-D4": 0.48, "B2GP-PLYP-D3(BJ)": 0.6}, "agreement": "They agree on its sign, and span 0.51 eV (52% of ωB97M-V's).", "of_which_eV": {"spin–orbit": 0.0}}, "the_extra_electron's_orbital_in_the_relaxed_anion_in_ωB97M-V": {"percent_on": {"Ti 3d": 90}, "rms_radius_Å": 1.1, "without_that_electron_it_is_a": "singlet"}, "notes": ["At the neutral's structure, Ti(NH2)2(NMe2)2⁻ isn't bound in these calculations, so no vertical affinity is given."]}, "breaking": {"a_threshold_is": "The least energy that an electron has to bring, for two parts at rest in their lowest forms. An ion can appear later than that, since no barrier or rate of breaking is calculated, and attachment happens only at the molecule's resonances, which aren't calculated either. A negative threshold means that the step gives out energy. To break a bond into neutrals or an ion pair, an electron usually has to excite the molecule first, which can take several eV more than the energy given. Only the breaks that are listed were calculated, and another, such as one within a ligand or the loss of H2 or HX, may need less.", "breaks": [{"parts": [{"species": "Ti(NH2)(NMe2)2", "name": "amidobis(dimethylamido)titanium", "spins": {"Ti(NH2)(NMe2)2": "doublet", "Ti(NH2)(NMe2)2⁺": "singlet", "Ti(NH2)(NMe2)2⁻": "triplet"}, "in_ωB97M-V_eV": {"adiabatic ionisation energy": 5.94, "adiabatic electron affinity": -0.03}}, {"species": "NH2", "name": "amino radical", "spins": {"NH2": "doublet", "NH2⁺": "triplet", "NH2⁻": "singlet"}, "in_ωB97M-V_eV": {"adiabatic ionisation energy": 11.11, "adiabatic electron affinity": 0.67}}], "thresholds": [{"bond dissociation energy at 0 K": "Ti(NH2)2(NMe2)2 → Ti(NH2)(NMe2)2 + NH2", "eV": {"ωB97M-V": 3.66, "PBE0-D3(BJ)": 3.64, "r²SCAN-D4": 3.75, "B2GP-PLYP-D3(BJ)": 3.91}, "agreement": "They agree on its sign, and span 0.27 eV (7% of ωB97M-V's).", "of_which_eV": {"zero-point": -0.19, "spin–orbit": 0.0}}, {"dissociative ionisation": "e⁻ + Ti(NH2)2(NMe2)2 → Ti(NH2)(NMe2)2⁺ + NH2 + 2 e⁻", "eV": {"ωB97M-V": 9.6, "PBE0-D3(BJ)": 9.45, "r²SCAN-D4": 9.4, "B2GP-PLYP-D3(BJ)": 9.48}, "agreement": "They agree on its sign, and span 0.20 eV (2% of ωB97M-V's).", "of_which_eV": {"zero-point": -0.11, "spin–orbit": 0.0}, "dissociation_energy_of_Ti(NH2)2(NMe2)2⁺_into_these_in_ωB97M-V_eV": 2.62}, {"dissociative ionisation": "e⁻ + Ti(NH2)2(NMe2)2 → Ti(NH2)(NMe2)2 + NH2⁺ + 2 e⁻", "eV": {"ωB97M-V": 14.77, "PBE0-D3(BJ)": 14.73, "r²SCAN-D4": 14.84, "B2GP-PLYP-D3(BJ)": 14.99}, "agreement": "They agree on its sign, and span 0.26 eV (2% of ωB97M-V's).", "of_which_eV": {"zero-point": -0.25, "spin–orbit": 0.0}, "dissociation_energy_of_Ti(NH2)2(NMe2)2⁺_into_these_in_ωB97M-V_eV": 7.78}, {"dissociative attachment": "e⁻ + Ti(NH2)2(NMe2)2 → Ti(NH2)(NMe2)2⁻ + NH2", "eV": {"ωB97M-V": 3.69, "PBE0-D3(BJ)": 3.63, "r²SCAN-D4": 3.8, "B2GP-PLYP-D3(BJ)": 3.99}, "agreement": "They agree on its sign, and span 0.36 eV (10% of ωB97M-V's).", "of_which_eV": {"zero-point": -0.3, "spin–orbit": 0.0}, "dissociation_energy_of_Ti(NH2)2(NMe2)2⁻_into_these_in_ωB97M-V_eV": 4.12}, {"dissociative attachment": "e⁻ + Ti(NH2)2(NMe2)2 → Ti(NH2)(NMe2)2 + NH2⁻", "eV": {"ωB97M-V": 2.99, "PBE0-D3(BJ)": 3.1, "r²SCAN-D4": 3.22, "B2GP-PLYP-D3(BJ)": 3.26}, "agreement": "They agree on its sign, and span 0.27 eV (9% of ωB97M-V's).", "of_which_eV": {"zero-point": -0.2, "spin–orbit": 0.0}, "dissociation_energy_of_Ti(NH2)2(NMe2)2⁻_into_these_in_ωB97M-V_eV": 3.42}, {"ion pair": "e⁻ + Ti(NH2)2(NMe2)2 → Ti(NH2)(NMe2)2⁺ + NH2⁻ + e⁻", "eV": {"ωB97M-V": 8.93, "PBE0-D3(BJ)": 8.91, "r²SCAN-D4": 8.87, "B2GP-PLYP-D3(BJ)": 8.83}, "agreement": "They agree on its sign, and span 0.10 eV (1% of ωB97M-V's).", "of_which_eV": {"zero-point": -0.12, "spin–orbit": 0.0}}]}, {"parts": [{"species": "Ti(NH2)2(NMe2)", "name": "diamido(dimethylamido)titanium", "spins": {"Ti(NH2)2(NMe2)": "doublet", "Ti(NH2)2(NMe2)⁺": "singlet", "Ti(NH2)2(NMe2)⁻": "singlet"}, "in_ωB97M-V_eV": {"adiabatic ionisation energy": 6.17, "adiabatic electron affinity": -0.08}}, {"species": "NMe2", "name": "dimethylaminyl radical", "spins": {"NMe2": "doublet", "NMe2⁺": "singlet", "NMe2⁻": "singlet"}, "in_ωB97M-V_eV": {"adiabatic ionisation energy, to NMe2⁺ (rearranged)": 5.76, "adiabatic electron affinity": 0.47}, "notes": ["NMe2⁺ has 1 stretched or broken C–H bond (1.97 Å) and 1 new N–H contact at a bonding distance (1.02 Å).", "In the search's def2-SVP, the lowest form with the neutral's bonds is a triplet 3.2 eV higher, which may not be a minimum."]}], "thresholds": [{"bond dissociation energy at 0 K": "Ti(NH2)2(NMe2)2 → Ti(NH2)2(NMe2) + NMe2", "eV": {"ωB97M-V": 3.09, "PBE0-D3(BJ)": 3.1, "r²SCAN-D4": 3.21, "B2GP-PLYP-D3(BJ)": 3.44}, "agreement": "They agree on its sign, and span 0.35 eV (11% of ωB97M-V's).", "of_which_eV": {"zero-point": -0.17, "spin–orbit": 0.0}}, {"dissociative ionisation": "e⁻ + Ti(NH2)2(NMe2)2 → Ti(NH2)2(NMe2)⁺ + NMe2 + 2 e⁻", "eV": {"ωB97M-V": 9.26, "PBE0-D3(BJ)": 9.14, "r²SCAN-D4": 9.08, "B2GP-PLYP-D3(BJ)": 9.31}, "agreement": "They agree on its sign, and span 0.23 eV (2% of ωB97M-V's).", "of_which_eV": {"zero-point": -0.09, "spin–orbit": 0.0}, "dissociation_energy_of_Ti(NH2)2(NMe2)2⁺_into_these_in_ωB97M-V_eV": 2.27}, {"dissociative ionisation": "e⁻ + Ti(NH2)2(NMe2)2 → Ti(NH2)2(NMe2) + NMe2⁺ (rearranged) + 2 e⁻", "eV": {"ωB97M-V": 8.85, "PBE0-D3(BJ)": 8.99, "r²SCAN-D4": 9.2, "B2GP-PLYP-D3(BJ)": 9.17}, "agreement": "They agree on its sign, and span 0.35 eV (4% of ωB97M-V's).", "of_which_eV": {"zero-point": -0.02, "spin–orbit": 0.0}, "dissociation_energy_of_Ti(NH2)2(NMe2)2⁺_into_these_in_ωB97M-V_eV": 1.86}, {"dissociative attachment": "e⁻ + Ti(NH2)2(NMe2)2 → Ti(NH2)2(NMe2)⁻ + NMe2", "eV": {"ωB97M-V": 3.17, "PBE0-D3(BJ)": 3.27, "r²SCAN-D4": 3.31, "B2GP-PLYP-D3(BJ)": 3.64}, "agreement": "They agree on its sign, and span 0.47 eV (15% of ωB97M-V's).", "of_which_eV": {"zero-point": -0.26, "spin–orbit": 0.0}, "dissociation_energy_of_Ti(NH2)2(NMe2)2⁻_into_these_in_ωB97M-V_eV": 3.6}, {"dissociative attachment": "e⁻ + Ti(NH2)2(NMe2)2 → Ti(NH2)2(NMe2) + NMe2⁻", "eV": {"ωB97M-V": 2.63, "PBE0-D3(BJ)": 2.7, "r²SCAN-D4": 2.8, "B2GP-PLYP-D3(BJ)": 2.98}, "agreement": "They agree on its sign, and span 0.35 eV (13% of ωB97M-V's).", "of_which_eV": {"zero-point": -0.25, "spin–orbit": 0.0}, "dissociation_energy_of_Ti(NH2)2(NMe2)2⁻_into_these_in_ωB97M-V_eV": 3.06}, {"ion pair": "e⁻ + Ti(NH2)2(NMe2)2 → Ti(NH2)2(NMe2)⁺ + NMe2⁻ + e⁻", "eV": {"ωB97M-V": 8.79, "PBE0-D3(BJ)": 8.74, "r²SCAN-D4": 8.68, "B2GP-PLYP-D3(BJ)": 8.84}, "agreement": "They agree on its sign, and span 0.16 eV (2% of ωB97M-V's).", "of_which_eV": {"zero-point": -0.16, "spin–orbit": 0.0}}]}], "notes": ["In ωB97M-V the lowest dissociative ionisation here is e⁻ + Ti(NH2)2(NMe2)2 → Ti(NH2)2(NMe2) + NMe2⁺ (rearranged) + 2 e⁻, at 8.85 eV. Another is lower in r²SCAN-D4.", "Of the thresholds given, the lowest whose ion keeps its own bonds is e⁻ + Ti(NH2)2(NMe2)2 → Ti(NH2)2(NMe2)⁺ + NMe2 + 2 e⁻, at 9.26 eV.", "In ωB97M-V the lowest dissociative attachment here is e⁻ + Ti(NH2)2(NMe2)2 → Ti(NH2)2(NMe2) + NMe2⁻, at 2.63 eV. It's the lowest in the other methods too."]}, "structures": [{"species": "Ti(NH2)2(NMe2)2", "spin": "singlet", "in_ωB97X-D3(BJ)": {"parts": [{"part": "Ti", "count": 1, "Hirshfeld_charge_e": 0.53}, {"part": "NH2", "count": 2, "distances_Å": {"Ti–N": 1.906}, "Hirshfeld_charge_e": -0.16}, {"part": "NMe2", "count": 1, "distances_Å": {"Ti–N": 1.875}, "Hirshfeld_charge_e": -0.09}, {"part": "NMe2", "count": 1, "distances_Å": {"Ti–N": 1.885}, "Hirshfeld_charge_e": -0.1}], "angles_degrees": {"N–Ti–N": [107, 108, 109, 110, 113]}, "zero_point_energy_eV": 5.829, "atoms_Å": "Ti 0.000 0.000 0.000; N -0.288 0.832 -1.690; H -0.204 0.367 -2.584; H -0.714 1.741 -1.812; N -1.213 0.714 1.298; H -0.945 1.374 2.017; H -2.186 0.467 1.418; C 2.833 1.095 -0.049; N 1.751 0.360 0.567; C 2.083 -0.202 1.864; H 3.718 0.449 -0.213; H 3.157 1.944 0.583; H 2.507 1.490 -1.021; H 1.220 -0.753 2.278; H 2.356 0.585 2.594; H 2.931 -0.911 1.798; C 0.737 -2.948 -0.134; N -0.202 -1.857 -0.251; C -1.560 -2.275 -0.539; H 0.795 -3.535 -1.072; H 0.454 -3.649 0.677; H 1.743 -2.560 0.084; H -2.220 -1.396 -0.643; H -1.622 -2.840 -1.490; H -1.977 -2.913 0.264"}}, {"species": "Ti(NH2)2(NMe2)2⁺", "spin": "doublet", "⟨S²⟩_in_ωB97M-V": 0.76, "starts_relaxed": {"by the learned potential": 36, "by DFT": 3}, "in_ωB97X-D3(BJ)": {"parts": [{"part": "Ti", "count": 1, "Hirshfeld_charge_e": 0.6, "Hirshfeld_spin": -0.06}, {"part": "NH2", "count": 2, "distances_Å": {"Ti–N": 1.863}, "Hirshfeld_charge_e": -0.05, "Hirshfeld_spin": 0.02}, {"part": "NMe2", "count": 1, "distances_Å": {"Ti–N": 2.09}, "Hirshfeld_charge_e": 0.39, "Hirshfeld_spin": 0.91}, {"part": "NMe2", "count": 1, "distances_Å": {"Ti–N": 1.839}, "Hirshfeld_charge_e": 0.12, "Hirshfeld_spin": 0.12}], "angles_degrees": {"N–Ti–N": [97, 105, 106, 114, 116]}, "zero_point_energy_eV": 5.811, "atoms_Å": "Ti 0.000 0.000 0.000; N -1.432 -1.189 -0.073; H -1.429 -2.176 0.159; H -2.387 -0.901 -0.259; N -0.509 1.782 0.188; H 0.023 2.533 0.613; H -1.445 2.119 -0.018; C 1.541 0.964 -2.554; N 0.924 -0.143 -1.869; C 1.040 -1.417 -2.535; H 1.169 1.019 -3.593; H 2.633 0.798 -2.611; H 1.332 1.908 -2.037; H 0.776 -2.240 -1.858; H 0.334 -1.435 -3.387; H 2.056 -1.562 -2.938; C 2.430 0.417 1.496; N 1.437 -0.535 1.015; C 1.696 -1.922 1.374; H 3.436 0.150 1.130; H 2.196 1.434 1.142; H 2.452 0.437 2.599; H 0.925 -2.584 0.950; H 1.685 -2.050 2.470; H 2.680 -2.247 0.994"}}, {"species": "Ti(NH2)2(NMe2)2⁻", "spin": "doublet", "⟨S²⟩_in_ωB97M-V": 0.75, "starts_relaxed": {"by the learned potential": 36, "by DFT": 3}, "in_ωB97X-D3(BJ)": {"parts": [{"part": "Ti", "count": 1, "Hirshfeld_charge_e": 0.39, "Hirshfeld_spin": 0.89}, {"part": "NH2", "count": 2, "distances_Å": {"Ti–N": 2.004}, "Hirshfeld_charge_e": -0.32, "Hirshfeld_spin": 0.03}, {"part": "NMe2", "count": 2, "distances_Å": {"Ti–N": 1.996}, "Hirshfeld_charge_e": -0.38, "Hirshfeld_spin": 0.03}], "angles_degrees": {"N–Ti–N": [105, 107, 108, 115]}, "zero_point_energy_eV": 5.698, "atoms_Å": "Ti 0.000 0.000 0.000; N 0.102 0.453 1.950; H -0.704 0.562 2.554; H 0.876 0.942 2.387; N -1.386 -1.427 -0.243; H -1.481 -2.239 0.357; H -1.836 -1.648 -1.124; C 2.767 -1.213 0.277; N 1.841 -0.517 -0.574; C 2.269 -0.535 -1.947; H 2.910 -2.283 -0.015; H 2.409 -1.201 1.320; H 3.787 -0.755 0.268; H 1.533 -0.016 -2.584; H 3.254 -0.030 -2.097; H 2.389 -1.570 -2.352; C -1.879 1.888 -1.453; N -0.514 1.521 -1.186; C 0.400 2.551 -1.600; H -2.561 1.092 -1.110; H -2.185 2.834 -0.941; H -2.074 2.052 -2.541; H 0.209 3.531 -1.099; H 1.438 2.259 -1.366; H 0.351 2.753 -2.698"}}], "notes_on_the_results": {"doubts": ["The singlet of Ti(NH2)(NMe2)2⁻ lies too close to its triplet to be sure of its spin.", "The methods disagree on the spin of Ti(NH2)2(NMe2)⁻: the triplet is lower in PBE0-D3(BJ) and B2GP-PLYP-D3(BJ), by up to 0.10 eV. The relaxed Ti(NH2)2(NMe2)⁻ is taken as the singlet in every method.", "In ωB97M-V, Ti(NH2)2(NMe2)⁻ is a mixture of spins (⟨S²⟩ is 0.36, against 0.00 for a pure singlet), and no energy is corrected for that."]}, "run_times": ["ωB97X-D3(BJ) relaxations of a neutral species, with its vibrations, and its single points in four functionals and with spin–orbit coupling, and its ions at that structure, its Hartree–Fock orbitals and its dipole in small fields, in PySCF, 3 runs (16 to 25 atoms): 1,159 to 3,243 s each on 8 vCPUs (AMD EPYC, Intel Xeon).", "search over the ions' shapes, conformers and spins, with the learned potential OrbMol-v2, 5 runs (3 to 25 atoms): 16 to 201 s each on 4 vCPUs (AMD EPYC).", "ωB97X-D3(BJ) relaxations of a cation, with its vibrations, and its single points in four functionals and with spin–orbit coupling, in PySCF, 3 runs (16 to 25 atoms): 544 to 3,243 s each on 8 vCPUs (AMD EPYC, Intel Xeon).", "ωB97X-D3(BJ) relaxations of an anion, with its vibrations, and its single points in four functionals and with spin–orbit coupling, in PySCF, 3 runs (16 to 25 atoms): 1,688 to 3,965 s each on 8 vCPUs (AMD EPYC).", "ωB97X-D3(BJ) relaxations of a neutral species, with its vibrations, and its single points in four functionals and with spin–orbit coupling, and its ions at that structure, its Hartree–Fock orbitals and its dipole in small fields, in PySCF, 2 runs (3 to 9 atoms): 36 to 333 s each on 4 vCPUs (AMD EPYC).", "ωB97X-D3(BJ) relaxations of a cation, with its vibrations, and its single points in four functionals and with spin–orbit coupling, in PySCF, 2 runs (3 to 9 atoms): 22 to 185 s each on 4 vCPUs (AMD EPYC, Intel Xeon).", "ωB97X-D3(BJ) relaxations of an anion, with its vibrations, and its single points in four functionals and with spin–orbit coupling, in PySCF, 2 runs (3 to 9 atoms): 26 to 236 s each on 4 vCPUs (AMD EPYC)."]}